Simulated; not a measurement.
{"property": "formation energy and charge levels of a defect in a 2D semiconductor or insulator", "host": "monolayer MoTe₂ (2H)", "formula": "MoTe2", "defect": "Se on a site of Te beside Se on a site of Te across the layer", "symbol": "Se_Te–Se_Te(across)", "series": ["Atoms on a site of Te, beside another of the same across the layer, in monolayer MoTe₂, with what is put in changing", "Monolayers with Se on the site of an anion beside Se on the site of an anion across the layer, with the host changing"], "method": "Plane-wave PAW DFT in our DFT code, on a free-standing monolayer that repeats only in its plane, with no symmetry and no vibrations. r²SCAN+rVV10 made 48 rough relaxations in a cell of 36 sites at one k-point, from different sites, remade bonds, random moves and net spins, and from the lowest neutral shapes among 120 relaxations in a learned potential. The search had no starts from the learned potential PET-MAD. In 3,051 other cases its starts gave a neutral form over 0.1 eV (4% of a typical gap) below the other first starts' in 1.0%, and such a form of another defect in 2.4%. That test covered only neutral states. r²SCAN+rVV10 relaxed the lowest few at each charge in the main cell of 108 sites at Γ, and HSE06, which has no dispersion here, relaxed the lowest few of those, and each charge's shape at the next. r²SCAN+rVV10 also tried HSE06's lowest. rev-vdW-DF2 relaxed only r²SCAN+rVV10's lowest, or failing that HSE06's. Each of these three functionals has its own lattice, which is held. Forces were brought under 0.025 eV/Å. The charges from −2 to +2 were tried. The screened hybrid is a single point on HSE06's structure. It is r²SCAN with a share of exact exchange that follows the sheet's calculated screening, from 5% at short range to 100% at long range. Spin–orbit coupling is only in the values that name it, which are single points with any moment along the normal. Each listed charge's lowest state in the main cell was tested by our DFT code's search for lower electronic states. A charged cell is corrected to a lone defect by our own form of the dielectric-slab correction (after Komsa and others, Phys. Rev. X 4, 031044), with r²SCAN+rVV10's static polarisabilities and the far atoms' potentials.", "lab_check_and_known_error": "This kind missed its lab check for levels, sites and ionisation energies, and passed it for the type of doping. The levels were measured by tunnelling in Mo and W dichalcogenides on substrates, while these sheets are free, and are themselves uncertain by 0.1 to 0.35 eV. With spin–orbit shifts added, HSE06's one-electron levels missed 21 measured depths by 0.30 eV on average (14% of the gap, against a mark of 10%), mostly by being shallower, and ordered 87% of clearly different pairs rightly. Its charge transition levels missed 12 by 0.29 eV (15%), the screened hybrid's by 0.27 (14%), and both ordered only 55% rightly. HSE06 had the measured type of doping in 24 of 26 cases, and the site, shape or spin in 10 of 14, some of them measured on thicker crystals, and two hosts' ionisation energies missed by 3% on average. Before doubtful measurements were set aside those were 25 of 29, 10 of 15 and, for three hosts, 6%. No formation energy was checked against a measurement. In r²SCAN+rVV10, and mostly in Mo and W dichalcogenides, a cell about twice as large moved formation energies and levels by 0.02 eV on average (under 1% of the mean energy or gap), though a shallow carrier's can move by 0.2. In that functional VASP repeated 49 formation energies to 0.02 eV on average (0.7% of their mean size), and 99 levels to under 0.01 eV (0.3% of the gap). In 59 cases from across this kind, a search with three times the starts found an HSE06 state that was over 0.1 eV lower (4% of a typical gap) at 10 of 195 charges, by up to 0.85 eV, though at none in a Mo or W dichalcogenide.", "definitions": "A defect counts as named while its guests stay near their sites and no other atom leaves its own by most of a bond. Other defects of the same atoms, such as swaps, weren't searched in full. Charge transition levels are thermodynamic, between the lowest shapes and spins found at each charge, and include the weakly screened energy of charging a sheet in vacuum. Of the band gaps, only the screened hybrid's and G₀W₀'s have that energy too, so a level just beyond another method's edge (a negative depth) can be inside a free sheet's gap. The screened hybrid's depths can be a few tenths of an eV too large, as its gap is mostly wider than G₀W₀'s and lacks spin–orbit coupling. A substrate or a dielectric would narrow the gap, and make donors and acceptors shallower. A carrier spreads over the cell if its mean weight on the outer half of the atoms is over 60% of that on all. A charge that is only such a carrier isn't counted, and a method that doesn't hold a charge has no value for its levels. A defect that is positive at mid-gap acts as a donor, and one that is negative as an acceptor, while a neutral one may still be a deep trap. There two charges are given where a level lies within 0.1 eV, and a neutral defect's spread carrier counts as given up. The screening length is 2π times the in-plane polarisability. One-electron levels are Kohn–Sham eigenvalues above that method's valence band, aligned by the far atoms with no charge correction. They're among the ten bands on either side of the last filled one, less those that spread over the cell. Without spin or spin–orbit coupling each holds two electrons. HSE06's solid reservoirs have r²SCAN+rVV10's cells, which are scaled to its own minimum unless they hold layers, chains or molecules. In a limit that is rich in one of the host's elements, the monolayer sets the other's, and no further compound is considered. A method in which the monolayer is unstable against its elements has no such limits. Heights count from the bent sheet, and nearest atoms are in Å from the defect's middle, with z along the normal. Moments are Hirshfeld's. A small v is a vacancy.", "notes": ["Se_Te–Se_Te(across)(-1) has opposed moments in HSE06, which favours them, so it may be a broken-symmetry stand-in for the true spin state. Its largest moment is 0.8 μB there, and 0.6 in r²SCAN+rVV10.", "At the charge +2, r²SCAN+rVV10 didn't hold a further hole at the defect.", "At the charge +1, r²SCAN+rVV10 didn't hold a further hole at the defect.", "In HSE06 the level to the charge -2 lies well inside the conduction band, and isn't listed.", "In HSE06 and the screened hybrid the charge -1 is stable over less than 0.15 eV, which is within the method's error."], "host_values": {"lattice_constants_Å": {"HSE06": [3.512], "r²SCAN+rVV10": [3.54], "rev-vdW-DF2": [3.538]}, "bonds_in_HSE06_Å": {"Mo–Te": [2.7]}, "band_gap_eV": {"HSE06": 1.57, "screened hybrid": 1.9, "r²SCAN+rVV10": 1.17, "rev-vdW-DF2": 1.11, "r²SCAN+rVV10 with spin–orbit coupling": 1.04, "G₀W₀ from r²SCAN, on HSE06's structure": 1.67}, "valence_band_from_the_vacuum_eV": {"HSE06": -5.22, "screened hybrid": -5.4, "r²SCAN+rVV10": -5.08, "rev-vdW-DF2": -5.08, "r²SCAN+rVV10 with spin–orbit coupling": -4.95}, "static_screening_length_in_r²SCAN+rVV10_Å": 67.6, "carriers_trapped_by_the_perfect_sheet": {"about": "In the same cells and methods, the sheet with no defect was searched for a pair of holes or of electrons that traps itself, from joined atoms and broken bonds, and in HSE06 for a single carrier, from a few distortions. A positive depth means that they are lower trapped than in the band, and a negative one that the state is metastable. No barrier to trapping was calculated, and none of this was checked against a measurement.", "states": [{"carriers": "an electron", "structure_in_HSE06": "No bond is made or broken. The largest moment is 0.78 μB, on Mo.", "transition": "(0/-1)", "below_the_conduction_band_eV": {"HSE06": -0.06, "screened hybrid": 0.02}}, {"carriers": "two electrons", "structure_in_HSE06": "No bond is made or broken. The largest moment is 0.80 μB, on Mo.", "transition": "(0/-2)", "below_the_conduction_band_eV": {"HSE06": -0.33, "screened hybrid": -0.24}}]}, "formation_energy_eV_per_formula_unit": {"HSE06": -1.0, "r²SCAN+rVV10": -0.66, "rev-vdW-DF2": -0.53}}, "formation_energy_when_neutral_eV": {"from solid Se (P3_121) and solid Te (P3_121)": {"HSE06": -1.2, "r²SCAN+rVV10": -1.27, "rev-vdW-DF2": -1.22}, "on the two limits": "They are lower bounds, since a guest's own compounds with the host's elements may form first, which can raise them by several eV.", "Mo-rich, with Se from solid Se (P3_121)": {"HSE06": -2.2, "r²SCAN+rVV10": -1.94, "rev-vdW-DF2": -1.75}, "Te-rich, with Se from solid Se (P3_121)": {"HSE06": -1.2, "r²SCAN+rVV10": -1.27, "rev-vdW-DF2": -1.22}}, "energy_to_part_it_into_its_two_neutral_defects_eV": {"HSE06": 0.02, "r²SCAN+rVV10": 0.01, "rev-vdW-DF2": 0.01}, "charge_with_the_Fermi_level_at_mid_gap": {"HSE06": "0", "screened hybrid": "0", "r²SCAN+rVV10": "0", "rev-vdW-DF2": "0"}, "charges_stable_within_the_gap": {"HSE06": [0, -1], "screened hybrid": [0, -1]}, "charge_transition_levels": [{"transition": "(0/-1)", "from_the_vacuum_eV": {"HSE06": -3.67, "screened hybrid": -3.59, "r²SCAN+rVV10": -3.66, "r²SCAN+rVV10 with spin–orbit coupling": -3.64}, "above_the_valence_band_eV": {"HSE06": 1.54, "screened hybrid": 1.81, "r²SCAN+rVV10": 1.42, "r²SCAN+rVV10 with spin–orbit coupling": 1.3}, "below_the_conduction_band_eV": {"HSE06": 0.03, "screened hybrid": 0.09, "r²SCAN+rVV10": -0.25, "r²SCAN+rVV10 with spin–orbit coupling": -0.26}, "notes_on_the_results": {"caution": ["In HSE06 and the screened hybrid the perfect sheet's own level for trapped electrons is deeper than this one or within 0.2 eV of it, so in this step the defect holds them little better, if at all."]}}], "agreement_of_the_methods": "HSE06, r²SCAN+rVV10 and rev-vdW-DF2 agree on the sign of the formation energy from the elements, and span 0.07 eV, or 6% of the largest. HSE06, screened hybrid, r²SCAN+rVV10 and rev-vdW-DF2 agree on its charge at mid-gap. From the vacuum, the 3 functionals' (0/-1) levels span 0.08 eV, or 5% of HSE06's gap.", "states": [{"charge": 0, "method": "HSE06", "net_spin_μB": 0, "structure": "One Se lies 0.16 Å inwards from a site of Te, with 3 Mo at 2.53 Å. One Se lies 0.16 Å inwards from a site of Te, with 3 Mo at 2.53 Å. The two sites are 3.58 Å apart, one above the other. The Se and the other Se are 3.26 Å apart.", "Bader_charges_e": ["Se -0.61", "Se -0.61"], "one_electron_levels_in_the_gap_eV": {"HSE06": [], "r²SCAN+rVV10 with spin–orbit coupling": []}, "nearest_atoms": ["Se 0.00 0.00 1.63", "Se 0.00 0.00 -1.63", "Mo 0.00 -1.93 0.00", "Mo -1.67 0.96 0.00", "Mo 1.67 0.96 0.00", "Te 1.74 3.00 -1.78", "Te -1.74 3.00 1.78", "Te -1.74 3.00 -1.78", "Te 1.73 -3.01 1.78", "Te 1.73 -3.01 -1.78", "Te 3.47 0.00 1.78", "Te 3.47 0.00 -1.78", "Te 1.74 3.00 1.78", "Te -1.73 -3.01 1.78", "Te -1.73 -3.01 -1.78", "Te -3.47 0.01 1.78", "Te -3.47 0.00 -1.78"]}, {"charge": -1, "method": "HSE06", "net_spin_μB": 1, "structure": "One Se lies 0.12 Å inwards and 0.09 Å sideways from a site of Te, with 3 Mo at 2.49 and 2.53 (×2) Å. One Se lies 0.12 Å inwards and 0.10 Å sideways from a site of Te, with 3 Mo at 2.49 and 2.53 (×2) Å. The two sites are 3.58 Å apart, one above the other. The Se and the other Se are 3.34 Å apart.", "largest_moments_μB": ["Mo 0.82", "Mo 0.76", "Mo -0.52", "Mo -0.12", "Mo 0.09", "Mo -0.08", "Mo -0.07"], "Bader_charges_e": ["Se -0.62", "Se -0.62"], "one_electron_levels_in_the_gap_eV": {"HSE06": ["0.65: up, filled, 71% on Mo, 25% on Te"], "r²SCAN+rVV10 with spin–orbit coupling": ["0.81: filled"]}, "charge_correction_eV": 0.66, "nearest_atoms": ["Se 0.00 0.00 1.67", "Se 0.00 0.00 -1.67", "Mo 0.03 -1.85 0.00", "Mo -1.67 0.91 0.00", "Mo 1.66 0.93 0.00", "Te -1.75 2.94 -1.78", "Te -1.75 2.94 1.78", "Te 1.74 2.95 1.79", "Te 1.74 2.95 -1.79", "Te -3.46 -0.09 1.78", "Te -3.46 -0.09 -1.78", "Te 3.45 -0.08 1.77", "Te 3.45 -0.08 -1.77", "Te -1.69 -3.13 1.72", "Te -1.69 -3.13 -1.72", "Te 1.71 -3.11 1.75", "Te 1.71 -3.11 -1.75"]}], "run_times": ["r²SCAN+rVV10 single point in our DFT code (36 atoms): 14 s on 4 vCPUs (AMD EPYC).", "r²SCAN+rVV10 rough relaxations of the search, up to eight in turn, in our DFT code, 13 runs (36 atoms): 34 to 1,454 s each on 4 vCPUs (AMD EPYC 9755).", "relaxations with a learned potential, and not DFT (36 atoms): 4 s on one shared H100.", "r²SCAN+rVV10 single point in our DFT code, 4 runs (108 atoms): 43 to 217 s each on 16 vCPUs (AMD EPYC, AMD EPYC 9755).", "r²SCAN+rVV10 relaxation in our DFT code, 6 runs (108 atoms): 112 to 495 s each on 16 vCPUs (AMD EPYC 9755, Intel Xeon 6975P-C).", "HSE06 single point in our DFT code (108 atoms): 14 s on one H100.", "HSE06 relaxation in our DFT code, 7 runs (108 atoms): 14 to 40 s each on one H100.", "HSE06 search for a lower electronic state in our DFT code, 3 runs (108 atoms): 56 to 208 s each on one H100.", "r²SCAN+rVV10 search for a lower electronic state in our DFT code, 2 runs (108 atoms): 825 to 919 s each on 16 vCPUs (AMD EPYC 9755).", "screened hybrid single point in our DFT code (108 atoms): 31 s on one H200.", "screened hybrid single point with a search for a lower electronic state in our DFT code, 3 runs (108 atoms): 50 to 157 s each on one H100.", "rev-vdW-DF2 single point in our DFT code (108 atoms): 26 s on 16 vCPUs (AMD EPYC).", "rev-vdW-DF2 relaxation with a search for a lower electronic state in our DFT code, 3 runs (108 atoms): 99 to 1,188 s each on 16 vCPUs (AMD EPYC 9755, Intel Xeon 6975P-C).", "r²SCAN+rVV10 spin–orbit single point in our DFT code (108 atoms): 15 s on one H200.", "r²SCAN+rVV10 spin–orbit single point with a search for a lower electronic state in our DFT code, 2 runs (108 atoms): 25 to 75 s each on one H100."]}